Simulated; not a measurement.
{"material": "I4₁/amd TiO₂(101) on Fm-3m CoSi₂(110)", "what": "A dielectric film's permittivity, and the inverse capacitance of its ideal interface, calculated in r²SCAN+rVV10", "check_against_measurements": "The interface capacitance from this method failed its check against measurements, so it is only an ideal, abrupt interface's and shouldn't be taken for a real device's. On six measured capacitors it did worse than guessing, being about 60 m²/F too low for two of amorphous Al₂O₃, for which sapphire stood in, and from 7 too low to 9 too high for the others. The permittivities were far better than guessing, but also missed the bars that were set beforehand: the static one through a few crystals with soft modes, and the electronic one narrowly.", "cell": {"method": "Both lattices are from r²SCAN+rVV10 in VASP, and the electrode is strained to fit the film. This is the pair's smallest fit, whose faces needn't be those that would grow. The learned potential PET-MAD, with D3's dispersion, relaxed 32 placings and chose the endings and how the two lie. r²SCAN+rVV10 in our DFT code then relaxed the stack to 0.01 eV/Å, within any symmetry that it nearly had, and with the electrode's last 3 Å held where that potential left it. The DFT runs have no spin. It wasn't searched for unstable modes, and nothing tests whether the two would react.", "film": {"bulk_lattice_lengths_A": [3.785, 3.785, 9.516], "atoms": 72, "thickness_between_outer_atoms_A": 20.2, "plane_at_the_interface_before_relaxing": "2 O"}, "electrode": {"bulk_lattice_lengths_A": [5.308, 5.308, 5.308], "atoms": 36, "thickness_between_outer_atoms_A": 9.7, "plane_at_the_interface_before_relaxing": "2 Co and 4 Si", "strain_in_the_plane": "+0.9% and −3.5%"}, "shortest_distance_across": "1.69 Å, from the electrode's Si to the film's O"}, "with_frozen_ions": {"method": "r²SCAN+rVV10, with electrons and then holes drawn in by a charged sheet over the film. The ions are frozen.", "program": "our DFT code", "no_value": "The gate changed the filling of the film's own levels by more than our limit, which is 2% of the added carriers, with both electrons and holes. That says nothing of a real stack's leakage, since this functional's gaps are too narrow and the levels may belong to the film's cut faces."}, "bulk_crystal": {"method": "The dielectric response of the film's bulk crystal in r²SCAN+rVV10, along the film's normal, at 0 K and in a fixed cell", "program": "our DFT code", "known_error": "Against measurements, the electronic value was 5% too high on average (41 crystals). The static one was a median of 5% off (43), but up to 60% too high where a mode is soft, and over three times too high in rutile.", "pressure_at_this_lattice_GPa": -1.0, "static_permittivity": 54.2, "electronic_permittivity": 6.12}, "structure": {"about": "As relaxed above. The first 72 atoms are the film's.", "cell_in_the_plane_A": [[3.785, 0.0], [0.0, 10.242]], "symbols": "O Ti O O Ti O O Ti O O Ti O O Ti O O Ti O O Ti O O Ti O O Ti O O Ti O O Ti O O Ti O O Ti O O Ti O O Ti O O Ti O O Ti O O Ti O O Ti O O Ti O O Ti O O Ti O O Ti O O Ti O Co Si Si Co Si Si Co Si Si Co Si Si Co Si Si Co Si Si Co Si Si Co Si Si Co Si Si Co Si Si Co Si Si Co Si Si", "positions_A": "3.75 1.00 36.98; 3.75 2.60 36.11; 1.86 3.11 36.32; 3.75 4.56 35.58; 1.85 4.94 35.56; 3.75 1.66 34.61; 1.86 4.54 33.52; -0.04 1.17 32.68; 1.86 1.57 32.60; 3.75 3.06 32.05; 1.86 3.43 31.96; 3.75 0.12 31.14; 1.86 3.05 30.01; 1.85 4.86 29.24; 1.86 0.12 29.11; 3.75 1.60 28.54; 1.86 1.97 28.44; 1.85 3.80 27.65; 1.86 1.61 26.49; 1.85 3.46 25.77; 3.74 3.82 25.61; 3.75 0.18 25.00; 1.86 0.55 24.92; 1.84 2.39 24.15; 1.87 0.22 22.93; 1.84 2.08 22.29; 3.73 2.41 22.11; 1.84 3.90 21.53; 3.73 4.24 21.39; 1.81 1.07 20.57; 3.72 3.86 19.46; 1.80 0.69 18.81; 3.70 1.02 18.49; 1.84 2.56 17.74; 3.72 2.87 17.76; 0.03 4.79 17.08; 1.85 6.12 36.98; 1.85 7.72 36.12; 3.75 8.23 36.32; 1.85 9.68 35.58; 3.75 10.06 35.56; 1.85 6.79 34.61; 3.75 9.65 33.52; 1.85 6.29 32.69; -0.04 6.69 32.60; 1.85 8.18 32.04; 3.75 8.55 31.96; 1.85 5.24 31.14; 3.75 8.17 30.00; 3.75 9.98 29.23; 3.75 5.24 29.10; 1.85 6.72 28.53; 3.75 7.09 28.42; 3.75 8.93 27.64; 3.74 6.75 26.48; 3.75 8.58 25.75; 1.86 8.95 25.59; 1.85 5.30 25.03; 3.74 5.66 24.91; 3.76 7.52 24.13; 3.74 5.34 22.98; 3.76 7.17 22.27; 1.87 7.57 22.06; -0.02 9.02 21.44; 1.88 9.39 21.38; -0.01 6.07 20.66; 1.90 9.16 19.38; -0.01 5.70 18.82; 1.88 6.03 18.59; -0.02 7.56 18.22; 1.89 7.86 17.96; 1.35 9.49 16.82; 0.18 5.53 6.00; 2.07 4.24 6.05; 2.07 6.81 6.05; 2.07 8.09 7.95; 0.18 6.80 7.86; 0.18 4.26 7.86; 0.19 5.51 9.79; 2.08 4.24 9.85; 2.08 6.79 9.80; 2.08 8.06 11.69; 0.19 6.77 11.71; 0.19 4.27 11.72; 0.19 5.51 13.70; 2.07 4.20 13.73; 2.11 6.82 13.60; 2.19 8.16 15.52; 0.25 6.98 15.34; 0.12 4.25 15.49; 0.18 0.41 6.00; 2.07 9.37 6.05; 2.07 1.69 6.05; 2.07 2.97 7.95; 0.18 1.68 7.86; 0.18 9.38 7.86; 0.19 0.42 9.79; 2.08 9.37 9.81; 2.08 1.70 9.84; 2.08 2.98 11.78; 0.18 1.69 11.68; 0.19 9.35 11.68; 0.18 0.41 13.57; 2.06 9.37 13.53; 2.05 1.70 13.64; 1.97 2.80 15.72; 0.08 1.67 15.33; 0.27 9.43 15.49"}, "run_times": ["structure search with the learned potential PET-MAD and D3 (108 atoms): 282 s on 16 vCPUs (AMD EPYC).", "r²SCAN+rVV10 relaxation of the stack in our DFT code (108 atoms): 890 s on 16 vCPUs (AMD EPYC).", "r²SCAN+rVV10 gating of the stack with frozen ions in our DFT code, 2 runs (108 atoms): 636 to 658 s each on 16 vCPUs (AMD EPYC).", "r²SCAN+rVV10 dielectric response of the bulk crystal in our DFT code (6 atoms): 31 s on 16 vCPUs (AMD EPYC)."]}